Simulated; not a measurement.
{"reaction": "Ir(iPr-amd)(C2H4)2 + NH3 → Ir(NH2)(C2H4)2 + HiPr-amd", "what": "Exchange of iPr-amd in (N,N'-diisopropylacetamidinato)bis(ethylene)iridium with NH3, in the gas", "ligands": {"iPr-amd": "N,N'-diisopropylacetamidinato", "C2H4": "ethylene", "NH2": "amido"}, "about": "Each species is calculated as one uncharged molecule in vacuum, in its lowest form found, whatever its form in a real solid, liquid or vapour. Molecules are chosen to fill series, and some have never been made.", "series": ["Exchange of X in Ir(C2H4)2X with NH3, in the gas"], "method": {"program": "The DFT code, in Gaussian basis sets, with all electrons and scalar relativity (X2C).", "structures": "Shapes, conformers and spins were searched with the learned potential OrbMol-v2. The lowest few of each spin were then relaxed in PBE0-D3(BJ), which also gave the harmonic vibrations. That used x2c-TZVPPall on C and H, and the energies' basis on other atoms.", "energies": "Single points on those structures, each with a search for lower electronic states, in x2c-TZVPPall (quadruple zeta from K on) with added diffuse functions, and with no counterpoise correction. Open shells are unrestricted, and so is a singlet where that lowers it. Each species has the spin that is lowest in ωB97M-V, which is the main method. ωB97M(2) is a double hybrid. Its second-order term can fail badly for a partly filled d shell, above all in the first row.", "CCSD(T)": "On restricted Hartree–Fock orbitals, in x2c-TZVPPall, plus MP2's change on going to x2c-QZVPPall with added diffuse functions. Hf to Hg instead have cc-pwCVTZ-PP and cc-pwCVQZ-PP, with core potentials. The valence is correlated, with any shells just under it, and the rest is frozen. It isn't extrapolated to a complete basis.", "thermal_terms": "An ideal gas at 1 bar, of rigid rotors with PBE0-D3(BJ)'s unscaled harmonic vibrations. The entropy of modes under about 100 cm⁻¹ is damped by Grimme's formula. Only one conformer counts, so entropies and free energies of floppy molecules are rough. All the methods share these terms, and the spin–orbit shift.", "charges_and_bond_orders": "Intrinsic charges and spin populations come from the DFT code's own form of intrinsic atomic orbitals, and bond orders are Wiberg–Mayer indices in similar orbitals.", "spin_orbit_coupling": "Its shift is that of self-consistent two-component PBE0, in a triple-zeta basis with spin–orbit core potentials on heavy atoms. A light degenerate radical has its first-order lowering instead, and a free F, Cl or Br atom has its hydride's shift plus that lowering (an atom's from the DFT code's built-in PBE atom)."}, "check_against_measurements": "This reaction counts as unchecked, as the check had too few cases like it. On 30 measured exchange enthalpies (nearly all the mean, per ligand, of replacing all of a centre's halides, methyls or hydrides with HF or water), ωB97M-V is off by a mean of 5 kJ/mol (11%), and passes the marks that were set beforehand.", "check_of_the_search": "Of 139 random reactions that were searched again, with 2.5 times the effort and other random starts, 0 of 263 species and 2 of 32 saddles came out over 4 kJ/mol lower. The largest fall in a barrier was 41 kJ/mol (13%). The reaction enthalpies moved by a mean of 0.1 kJ/mol (0.04%). That leaves out 1 whose repeat hadn't ended.", "products_less_reactants": {"enthalpy_at_298_K_kJ_per_mol": {"ωB97M-V": 140.7, "PBE0-D3(BJ)": 132.6, "r²SCAN-D4": 128.1, "ωB97M(2)": 155.4, "CCSD(T)": 150.0}, "agreement": "The 5 values agree on its sign. They span 27 kJ/mol, or 19% of ωB97M-V's.", "its_parts_kJ_per_mol": {"ωB97M-V electronic energy": 143.6, "spin–orbit shift": -1.4, "PBE0-D3(BJ) zero-point energy": 1.0, "heating to 298 K": -2.6}, "PBE0-D3(BJ)_entropy_at_298_K_J_per_mol_K": 68, "ωB97M-V_Gibbs_energy_at_1_bar_kJ_per_mol": {"298 K": 120, "500 K": 107, "700 K": 93}, "D3(BJ)_dispersion's_part_of_PBE0's_value_kJ_per_mol": 26.2}, "barrier": {"path": "One step, in the reactant's spin, in which one molecule of the co-reactant binds to the centre, and passes a hydrogen to the leaving ligand's donor atom. No other mechanism was searched, and one may be faster. Any complex of the two reactants isn't calculated here. Where a Lewis acid meets a base such as NH3 or H2O, the barrier from their complex can be higher by 100 kJ/mol or more.", "search": "It's the lowest found in 48 tries with the learned potential OrbMol-v2, refined in PBE0-D3(BJ). Only the potential's own saddle, which lies close by, was followed downhill to both sides.", "check_against_measurements": "This kind of step is unchecked, as the check had no such case. A check on 9 measured activation energies (of β-hydride elimination from alkyls of B, Al and Ga, and of the decay of SiH4, Si2H6 and GeH4) missed its marks, as only 5 gave a saddle in PBE0. With ωB97M-V added for such saddles, 9 of the same cases give one, and ωB97M-V is off by a mean of 10 kJ/mol (6.3%), and most on Si2H6, whose saddle lies under its products. Its changes between like molecules are 83% off, and too few are clear for a verdict.", "notes": ["In enthalpy the saddle lies below the separate products, so parting those takes more than this barrier."], "from_the_separate_reactants_to_the_saddle_without_tunnelling": {"enthalpy_at_298_K_kJ_per_mol": {"ωB97M-V": 6.8, "PBE0-D3(BJ)": -3.4, "r²SCAN-D4": -8.5, "ωB97M(2)": 7.8, "CCSD(T)": 9.1}, "agreement": "The 5 values disagree on its sign. They span 18 kJ/mol, or 257% of ωB97M-V's.", "its_parts_kJ_per_mol": {"ωB97M-V electronic energy": 12.7, "spin–orbit shift": -0.1, "PBE0-D3(BJ) zero-point energy": 0.3, "heating to 298 K": -6.1}, "PBE0-D3(BJ)_entropy_at_298_K_J_per_mol_K": -167, "ωB97M-V_Gibbs_energy_at_1_bar_kJ_per_mol": {"298 K": 57, "500 K": 91, "700 K": 124}, "D3(BJ)_dispersion's_part_of_PBE0's_value_kJ_per_mol": -12.0}, "saddle_in_PBE0-D3(BJ)": {"imaginary_wavenumber_cm⁻¹": 1133, "breaking": [{"bond": "N–H", "length_Å": 1.262, "order": 0.47}, {"bond": "Ir–N", "length_Å": 3.107, "order": 0.0}], "forming": [{"bond": "N–H", "length_Å": 1.304, "order": 0.41}, {"bond": "Ir–N", "length_Å": 2.063, "order": 0.49}], "moving_hydrogen's_intrinsic_charge_e": 0.29, "centre's_intrinsic_charge_e": 0.71, "atoms_Å": "Ir 0.000 0.000 0.000; C -3.794 2.627 2.002; C -2.377 3.171 2.085; C -2.202 4.354 1.139; N -1.460 2.106 1.757; C -0.228 2.022 2.211; C 0.258 3.000 3.253; N 0.571 1.059 1.755; C 1.769 0.717 2.519; C 3.040 1.373 1.989; C 1.919 -0.794 2.601; H -4.002 2.267 0.991; H -4.523 3.403 2.242; H -3.935 1.795 2.694; H -2.223 3.523 3.113; H -2.901 5.159 1.378; H -1.188 4.756 1.188; H -2.379 4.033 0.111; H 1.339 3.089 3.266; H -0.158 3.987 3.063; H -0.074 2.694 4.248; H 1.632 1.062 3.548; H 3.881 1.154 2.651; H 3.294 1.011 0.994; H 2.931 2.457 1.927; H 1.992 -1.233 1.604; H 2.813 -1.061 3.169; H 1.053 -1.239 3.095; C -0.542 -1.616 -1.221; C -0.911 -0.408 -1.842; H 0.302 -2.188 -1.589; H -1.294 -2.220 -0.720; H -1.947 -0.081 -1.842; H -0.344 -0.048 -2.696; C 1.363 1.203 -1.052; C 1.873 -0.105 -0.986; H 0.938 1.575 -1.978; H 1.751 1.976 -0.400; H 2.693 -0.354 -0.322; H 1.837 -0.731 -1.873; N -1.762 -0.296 1.031; H -1.825 0.927 1.335; H -2.534 -0.692 0.510; H -1.664 -0.820 1.893"}}, "rates": {"method": "Transition-state theory for this one path, with no tunnelling or recrossing, for a free precursor molecule in 100 Pa of the co-reactant. It's capped where the step or its reverse would outrun the collisions of hard spheres 5 Å across. Where the two bind by over about 90 kJ/mol, most of the precursor can be held as their complex, and reacts more slowly than this. It's the forward rate alone, in the high-pressure limit, so a small molecule at a reactor's pressure can be far slower, and a surface far faster. The rates aren't checked against measurements, and an error of 10 kJ/mol changes one 8-fold at 300 °C. The methods share their entropies, whose error can be tenfold too, and isn't in the spread.", "200 °C": {"log10_of_the_rate_per_s": {"ωB97M-V": -5.4, "PBE0-D3(BJ)": -4.5, "r²SCAN-D4": -4.0, "ωB97M(2)": -7.0, "CCSD(T)": -6.4}, "spread_across_methods_in_powers_of_ten": 3.0, "in_ωB97M-V": {"set_by": "the products' parting", "ΔH_kJ_per_mol": 140, "log10_of_the_prefactor_of_exp(−ΔH/RT)_per_s": 10.1}}, "300 °C": {"log10_of_the_rate_per_s": {"ωB97M-V": -2.7, "PBE0-D3(BJ)": -2.0, "r²SCAN-D4": -1.6, "ωB97M(2)": -4.1, "CCSD(T)": -3.6}, "spread_across_methods_in_powers_of_ten": 2.5, "in_ωB97M-V": {"set_by": "the products' parting", "ΔH_kJ_per_mol": 140, "log10_of_the_prefactor_of_exp(−ΔH/RT)_per_s": 10.1}}, "400 °C": {"log10_of_the_rate_per_s": {"ωB97M-V": -0.8, "PBE0-D3(BJ)": -0.2, "r²SCAN-D4": 0.1, "ωB97M(2)": -2.0, "CCSD(T)": -1.6}, "spread_across_methods_in_powers_of_ten": 2.1, "in_ωB97M-V": {"set_by": "the products' parting", "ΔH_kJ_per_mol": 140, "log10_of_the_prefactor_of_exp(−ΔH/RT)_per_s": 10.0}}}, "species": [{"species": "Ir(iPr-amd)(C2H4)2", "name": "(N,N'-diisopropylacetamidinato)bis(ethylene)iridium", "formula": "C12H25IrN2", "spin": "singlet", "spins_tried": ["singlet", "triplet"], "starts_relaxed": {"by the learned potential": 58, "by DFT, until clearly higher": 2}, "in_PBE0-D3(BJ)": {"bonds_to_the_centre": [{"ligand": "iPr-amd", "count": 1, "binds": "by 2 of its 2 possible donor atoms", "distances_Å": {"Ir–N": [2.077, 2.09]}, "sum_of_those_bonds'_orders": 0.87, "ligand's_intrinsic_charge_e": -0.32}, {"ligand": "C2H4", "count": 2, "binds": "by 2 of its 2 possible donor atoms", "distances_Å": {"Ir–C": [2.09, 2.109]}, "sum_of_those_bonds'_orders": 1.22, "ligand's_intrinsic_charge_e": -0.2}], "angles_degrees": {"C2H4–Ir–C2H4": [92], "C2H4–Ir–N": [102, 103, 165], "N–Ir–N": [63]}, "centre's_charge_e": {"intrinsic": 0.71, "Bader": 0.74}, "dipole_moment_D": 3.13, "highest_filled_level_eV": -5.47, "orbital_gap_eV": 4.5, "zero_point_energy_kJ_per_mol": 931.9, "entropy_at_298_K_J_per_mol_K": 585, "strongest_harmonic_infrared_bands_[cm⁻¹,km/mol]": [[1459, 84], [1538, 185], [1570, 208], [3119, 96], [3132, 140]], "atoms_Å": "Ir 0.000 0.000 0.000; C -3.173 0.654 2.456; C -2.336 1.675 1.696; C -3.035 2.129 0.426; N -1.021 1.161 1.387; C 0.013 1.207 2.213; C -0.013 1.744 3.607; N 1.097 0.699 1.635; C 2.263 0.321 2.406; C 3.518 0.382 1.554; C 2.096 -1.062 3.026; H -3.297 -0.253 1.861; H -4.164 1.052 2.684; H -2.693 0.371 3.394; H -2.224 2.563 2.331; H -3.982 2.615 0.667; H -2.411 2.834 -0.124; H -3.249 1.282 -0.226; H 0.796 2.460 3.752; H -0.957 2.230 3.834; H 0.134 0.934 4.324; H 2.387 1.046 3.221; H 4.404 0.223 2.172; H 3.504 -0.394 0.787; H 3.607 1.352 1.062; H 1.951 -1.807 2.242; H 2.976 -1.340 3.609; H 1.224 -1.101 3.682; C -1.644 -1.014 -0.799; C -1.215 -0.044 -1.723; H -1.455 -2.065 -0.986; H -2.520 -0.831 -0.184; H -1.754 0.890 -1.845; H -0.691 -0.366 -2.618; C 1.588 -0.286 -1.334; C 1.200 -1.531 -0.801; H 1.347 -0.034 -2.361; H 2.466 0.224 -0.954; H 1.798 -2.011 -0.032; H 0.656 -2.232 -1.428"}}, {"species": "NH3", "name": "ammonia", "formula": "H3N", "smiles": "N", "spin": "singlet"}, {"species": "Ir(NH2)(C2H4)2", "name": "amidobis(ethylene)iridium", "formula": "C4H10IrN", "spin": "singlet", "spins_tried": ["singlet", "triplet"], "starts_relaxed": {"by the learned potential": 38, "by DFT, until clearly higher": 4}, "in_PBE0-D3(BJ)": {"bonds_to_the_centre": [{"ligand": "NH2", "count": 1, "distances_Å": {"Ir–N": 1.912}, "bond_order": 0.84, "relaxed_force_constant_N_per_m": 368, "ligand's_intrinsic_charge_e": -0.34}, {"ligand": "C2H4", "count": 1, "binds": "by 2 of its 2 possible donor atoms", "distances_Å": {"Ir–C": [2.078, 2.13]}, "sum_of_those_bonds'_orders": 1.13, "ligand's_intrinsic_charge_e": -0.33}, {"ligand": "C2H4", "count": 1, "binds": "by 2 of its 2 possible donor atoms", "distances_Å": {"Ir–C": [2.045, 2.08]}, "sum_of_those_bonds'_orders": 1.45, "ligand's_intrinsic_charge_e": -0.08}], "angles_degrees": {"C2H4–Ir–C2H4": [101], "C2H4–Ir–N": [99, 159]}, "centre's_charge_e": {"intrinsic": 0.75, "Bader": 0.67}, "dipole_moment_D": 0.98, "highest_filled_level_eV": -6.07, "orbital_gap_eV": 4.45, "zero_point_energy_kJ_per_mol": 354.1, "entropy_at_298_K_J_per_mol_K": 378, "strongest_harmonic_infrared_bands_[cm⁻¹,km/mol]": [[501, 20], [648, 71], [668, 89], [1234, 52], [3102, 26]], "atoms_Å": "Ir 0.000 0.000 0.000; N 1.134 0.053 1.538; H 1.475 -0.757 2.043; H 1.202 0.866 2.138; C 0.136 0.231 -2.061; C -1.236 0.141 -1.729; H 0.559 1.211 -2.288; H 0.652 -0.594 -2.542; H -1.778 -0.772 -1.956; H -1.851 1.035 -1.736; C -1.770 -0.718 0.824; C -0.873 -1.783 0.493; H -1.843 -0.411 1.864; H -2.676 -0.561 0.255; H -1.075 -2.412 -0.369; H -0.337 -2.294 1.289"}}, {"species": "HiPr-amd", "name": "N,N'-diisopropylacetamidine", "formula": "C8H18N2", "smiles": "CC(=NC(C)C)NC(C)C", "spin": "singlet"}], "run_times": ["search over shapes, conformers and spins, with the learned potential OrbMol-v2, 4 runs (4 to 40 atoms): 11 to 1,069 s each on 4 vCPUs (AMD EPYC).", "PBE0-D3(BJ) relaxations and vibrations, in the DFT code, 2 runs (28 to 40 atoms): 95 to 666 s each on 16 vCPUs (AMD EPYC).", "single points in four functionals, with PBE0's charges and bond orders, in the DFT code, 3 runs (28 to 44 atoms): 60 to 597 s each on 16 vCPUs (AMD EPYC).", "PBE0-D3(BJ) relaxations and vibrations, in the DFT code (4 atoms): 7 s on 4 vCPUs (AMD EPYC).", "single points in four functionals, with PBE0's charges and bond orders, in the DFT code (4 atoms): 15 s on 4 vCPUs (AMD EPYC).", "PBE0-D3(BJ) relaxations and vibrations, in the DFT code (16 atoms): 595 s on 8 vCPUs (AMD EPYC).", "single points in four functionals, with PBE0's charges and bond orders, in the DFT code (16 atoms): 319 s on 8 vCPUs (AMD EPYC).", "PBE0 single points without and with spin–orbit coupling, in the DFT code, 2 runs (40 to 44 atoms): 25 to 44 s each on 16 vCPUs (AMD EPYC).", "CCSD(T) in a triple-zeta basis, and MP2 in a quadruple-zeta one, in the DFT code, 3 runs (28 to 44 atoms): 29 to 269 s each on one H200.", "PBE0 single points without and with spin–orbit coupling, in the DFT code, 2 runs (4 to 16 atoms): 3 to 17 s each on 4 vCPUs (AMD EPYC).", "CCSD(T) in a triple-zeta basis, and MP2 in a quadruple-zeta one, in the DFT code (4 atoms): 3 s on 4 vCPUs (AMD EPYC).", "CCSD(T) in a triple-zeta basis, and MP2 in a quadruple-zeta one, in the DFT code (16 atoms): 243 s on 16 vCPUs (AMD EPYC).", "PBE0 single points without and with spin–orbit coupling, in the DFT code (28 atoms): 14 s on 8 vCPUs (AMD EPYC).", "search for the saddle point, with the learned potential OrbMol-v2 (44 atoms): 2,258 s on 4 vCPUs (AMD EPYC).", "PBE0-D3(BJ) saddle search and vibrations, in the DFT code (44 atoms): 638 s on 16 vCPUs (AMD EPYC)."]}